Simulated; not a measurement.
{"formula": "Sr2CuS3", "space_group": "Immm", "property": "relaxed structure and formation energy", "method": {"name": "r²SCAN", "program": "dft", "known_error": "On compounds other than oxides and halides in our tests, it missed measured formation enthalpies by 0.06 eV per atom and volumes by 1.6% on average. Its competing phases and elements may have used any of our builds. Put on one zero, their energies agreed within 0.13 meV per atom in nine of ten, but about one magnetic run in fifty ended in another state."}, "notes": ["A learned potential took the relaxation's first steps, and DFT finished it. No distortion of lower symmetry was looked for, except any that an order of spins or orbitals brings, so the crystal may be unstable against one.", "The hull is built from a list of measured and predicted phases of these elements, in the same method. Most of those were relaxed by a learned potential and then loosely by DFT, which in a few left the potential's cell as it was.", "In our tests the cohesive energies of 22 transition metals missed by 0.4 eV per atom on average, and a compound carries its elements' errors in proportion.", "The states at the Fermi level are averaged over about 0.1 eV.", "A label such as S1 counts that element's sites, in the structure's order.", "The formation energy is relative to fcc Sr (ferromagnetic in r²SCAN, unlike the real metal; the moments lower that metal by about 8 meV per Sr atom), fcc Cu and orthorhombic S₈.", "Our list of phases has no other structure of this formula, so none was compared."], "values": {"formation_energy_eV_per_atom": -1.658, "energy_above_hull_meV_per_atom": 83, "cohesive_energy_eV_per_atom": 4.38, "band_gap_eV": 0.0, "states_at_fermi_level_per_eV_per_atom": 0.11, "unenhanced_sommerfeld_coefficient_mJ_per_K2_per_mol_of_atoms": 0.26, "density_g_per_cm3": 3.92, "volume_Å3_per_atom": 23.63, "magnetic_order": "none", "dimensions_of_bonding": 3, "is_polar": false, "nearest_neighbours_Å": {"Cu–S": 2.3, "Sr–S": 2.98}, "neighbours": {"Sr": "7 S (2 at 2.98, 1 at 2.99 and 4 at 3.10 Å)", "Cu": "4 S (2 at 2.30 and 2 at 2.33 Å) [CuS₄ square]", "S1": "2 Cu at 2.33 Å (180° apart) and 4 Sr at 2.98 Å", "S2": "1 Cu at 2.30 Å and 5 Sr (1 at 2.99 and 4 at 3.10 Å)"}, "shortest_distances_of_other_pairs_Å": {"Sr–Cu": 3.79}, "lowest_mixture_of_other_formulas": [{"formula": "SrS", "space_group": "Fm-3m", "share_of_atoms": 0.667, "formation_energy_eV_per_atom": -2.464, "structure_is_from": "the Materials Project"}, {"formula": "CuS", "space_group": "R-3m", "share_of_atoms": 0.333, "formation_energy_eV_per_atom": -0.293, "structure_is_from": "our own calculations"}], "energy_above_that_mixture_meV_per_atom": 83}, "structure": {"cell": {"a": 4.067, "b": 4.665, "c": 14.943}, "sites": [["Sr", "4i", 0, 0, 0.354], ["Cu", "2a", 0, 0, 0], ["S", "2d", 0.5, 0, 0.5], ["S", "4i", 0, 0, 0.154]], "relaxed_in": "r²SCAN", "before_relaxation": {"source": "a calculated one from the Open Quantum Materials Database", "space_group": "Immm", "cell": {"a": 4.058, "b": 4.681, "c": 14.962}, "sites": [["Sr", "4i", 0, 0, 0.3537], ["Cu", "2a", 0, 0, 0], ["S", "2d", 0.5, 0, 0.5], ["S", "4i", 0, 0, 0.1549]]}}, "notes_on_the_results": {"notes": ["Through its 7 S, Sr shares faces with 2 Sr, edges with 7 Sr and 4 Cu, and corners with 6 Sr and 1 Cu. Through its 4 S, Cu shares edges with 8 Sr, and corners with 2 Sr and 2 Cu (Cu–S–Cu 180°).", "The CuS in the mixture lies 8 meV per atom below a measured form, which is in space group P6_3/mmc (COD 9009723).", "No lower state came from starting with parallel spins."]}, "run_times": {"relaxation_and_ground_state": ["The learned potential PET-MAD, first guess at the structure, which DFT may not use (6 atoms): 13 s on 4 vCPUs (Intel Xeon).", "r²SCAN single point, 5 runs (6 atoms): from 10 s (240 k-points, light settings) to 27 s (720 k-points) on 4 vCPUs (Intel Xeon), summing to 93 s.", "r²SCAN relaxation (6 atoms, 288 k-points, 4 steps): 18 s on 4 vCPUs (Intel Xeon).", "r²SCAN single point with band energies (6 atoms, 336 k-points, bands at 266 k-points): 12 s on 16 vCPUs (Intel Xeon).", "Together these used 11 vCPU-minutes."]}}